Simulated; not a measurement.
{"formula": "Y6GeTe2S3", "space_group": "C2/m", "property": "plasma frequency and Fermi velocity", "method": {"name": "r²SCAN", "program": "The DFT code and BoltzTraP2 26.3.1", "known_error": "In our tests on 28 metals, its plasma frequencies missed the measured ones by 13% in the median and were mostly too high, most of all in the magnets Fe and FeSn, at 1.7 and 2.6 times the measured."}, "notes": ["BoltzTraP2 interpolated the bands from 595 irreducible k-points. The sums over the Fermi surface are at 300 K, without spin–orbit coupling. The plasma frequency is Drude's, unscreened. All electrons are taken to have one mean free path λ, which isn't calculated. Correlations that make electrons heavier are left out."], "values": {"plasma_frequency_eV": 3.32, "rms_fermi_velocity_1e5_m_per_s": 5.35, "resistivity_times_mean_free_path_1e-16_ohm_m2": 24.6, "lowest_plasma_frequency_eV": 3.08, "highest_plasma_frequency_eV": 3.49, "resistivity_times_mean_free_path_along_best_axis_1e-16_ohm_m2": 21.8, "resistivity_times_mean_free_path_along_worst_axis_1e-16_ohm_m2": 29.0}, "structure": {"cell": {"a": 7.137, "b": 12.337, "c": 7.11, "beta": 109.56}, "sites": [["Y", "4i", 0.2155, 0, 0.7248], ["Y", "8j", 0.2449, 0.1542, 0.2737], ["Ge", "2a", 0, 0, 0], ["Te", "4g", 0, 0.3344, 0], ["S", "2d", 0, 0.5, 0.5], ["S", "4h", 0, 0.1746, 0.5]], "relaxed_in": "r²SCAN", "starting_structure": "a calculated one from the Alexandria database"}, "ground_state": {"method": "r²SCAN", "program": "dft", "energy_above_hull_meV_per_atom": 48, "magnetic_order": "none"}, "notes_on_the_results": {"notes": ["The plasma frequency is 3.49 eV along b, 3.39 at 4° from a and 3.08 at 4° from the normal to the ab plane, with a root mean square of 3.32. On their own k-mesh, these sums have 0.36 states per eV and atom at the Fermi level.", "The resistivity times λ is 21.8 × 10⁻¹⁶ Ω m² along b, 24.1 at 9° from a and 29.0 at 9° from the normal to the ab plane, with a harmonic mean of 24.6."]}, "run_times": {"this_property": ["r²SCAN single point with band energies, 5 runs (12 atoms, 180 k-points): from 14 s (bands at 88 k-points) to 31 s (bands at 595 k-points) on 16 vCPUs (AMD EPYC), summing to 1.9 min.", "BoltzTraP2, band interpolation and Boltzmann transport, 3 runs (12 atoms): from 4 s (5 bands, 595 irreducible k-points) to 9 s (5 bands, 230 irreducible k-points) on 4 vCPUs (AMD EPYC), summing to 21 s.", "Together these used 33 vCPU-minutes."]}}